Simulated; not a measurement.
{"formula": "IrSiS", "space_group": "P2_1/c", "property": "point defect", "of": {"defect": "S vacancy"}, "method": {"name": "r²SCAN supercell at one k-point, searched from several starting structures in PBEsol, corrected for its size, and set against HSE06's band edges", "program": "VASP 6.6.1, with our DFT code for the band edges and the permittivity, and pydefect 0.10.1 for the correction", "known_error": "Seven anion vacancies' levels were 0.6 eV from measured ones on average; formation energies were 0.5 eV off for Schottky and Frenkel pairs, nearly all in halides, and a like calculation of neutral oxygen vacancies was 0.8 eV off."}, "notes": ["Charges from +2 to −2 were calculated, in a supercell of 72 atoms whose images lie 11.2 Å apart. There, at one mean-value k-point, away from Γ, VASP relaxed 16 defect structures with PBEsol, and then, with r²SCAN, the best at each charge that the defect held. A relaxation stops, often at its first step in the second functional, once it is predicted to gain under 4 meV more in the first or 8 meV in the second, and that gain is counted. One that runs out of steps may have up to 50 meV left. The size correction (after Kumagai and Oba) uses a static permittivity of 15.9 to 17.2 by axis.", "This method has missed carriers that trap themselves on low-spin Co in its oxides, so it may miss one on Ir here, and a level near a band edge may in truth be deeper.", "The remaining notes are on the crystal's structure and ground state.", "The gap in r²SCAN is typically 20 to 30% too narrow, by our tests."], "caution": "Some of these results are doubtful; see the notes after them.", "values": {"host_band_gap_eV": 1.81, "stable_charges": null, "transition_levels": [{"charges": "+2/+1", "above_valence_band_eV": null, "below_conduction_band_eV": null}, {"charges": "+1/0", "above_valence_band_eV": null, "below_conduction_band_eV": null}, {"charges": "0/-2", "above_valence_band_eV": null, "below_conduction_band_eV": null}], "formation_energy_with_fermi_level_at_valence_band_top_eV": {"+2": null, "+1": null, "0": 2.93, "-1": 4.51, "-2": 5.81}, "formation_energy_with_fermi_level_in_mid_gap_eV": 2.93, "growth_for_these_energies": {"favours_the_defect": "most", "chemical_potentials_from_elements_at_0_K_eV": {"S": -0.7}, "in_equilibrium_with": ["solid IrSi from the Materials Project"]}, "opposite_growth": {"chemical_potentials_from_elements_at_0_K_eV": {"S": -0.56}, "in_equilibrium_with": ["solid IrS₂ from the Materials Project", "solid SiS₂ from the Materials Project"], "adds_to_formation_energy_eV": 0.14}, "unpaired_electrons": {"+2": 0, "+1": 1, "0": 0, "-2": 0}}, "structure": {"cell": {"a": 5.861, "b": 5.896, "c": 5.954, "beta": 111.6}, "sites": [["Ir", "4e", 0.2283, 0.005, 0.2079], ["Si", "4e", 0.1606, 0.1304, 0.8164], ["S", "4e", 0.3392, 0.6126, 0.1355]], "relaxed_in": "r²SCAN", "starting_structure": "a guess, made by putting other elements into another crystal's structure, and relaxing or resizing it with learned potentials"}, "ground_state": {"method": "r²SCAN", "program": "our DFT code", "energy_above_hull_meV_per_atom": 0, "magnetic_order": "none"}, "notes_on_the_results": {"notes": ["Aligned by the mean electrostatic potential, HSE06's valence-band top lies 0.35 eV below r²SCAN's, and its conduction-band bottom 0.18 eV above r²SCAN's, whose gap is 1.28 eV with the supercell's settings. These values leave out spin–orbit coupling, which narrows the ground state's gap by 0.08 eV. Unless it is said below, a deep level stays put while those edges move, so its depth changes by that edge's shift.", "It isn't clear whether one of its orbitals shifts with a band edge from r²SCAN to HSE06, which leaves its donor level (between 1.11 and 1.45 eV below the conduction-band bottom) and its level (+2/+1) unsettled.", "At a charge of 0, its nearest Si (at first 2.27 Å away) moves about 0.05 Å inwards, and its 3 nearest Ir (at first 2.44 to 2.48 Å away) move by under 0.05 Å on average. At a charge of +1, with one unpaired electron and 46% of the atoms' spin on five Ir and three Si, its nearest Si (at first 2.27 Å away) moves about 0.2 Å outwards, and its 3 nearest Ir (at first 2.44 to 2.48 Å away) move about 0.05 Å outwards. At a charge of +2, its nearest Si (at first 2.27 Å away) moves about 0.3 Å outwards, and its 3 nearest Ir (at first 2.44 to 2.48 Å away) move about 0.1 Å outwards. At a charge of −2, its nearest Si (at first 2.27 Å away) moves about 0.3 Å inwards, and its 3 nearest Ir (at first 2.44 to 2.48 Å away) move by up to 0.5 Å inwards.", "At a charge of +1 the defect can capture an electron from the conduction-band bottom, which frees 1.11 eV. Its luminescence isn't settled, since its level (+1/0) turns on whether one of its orbitals moves with a band edge, which is in doubt, so these numbers are only for information. The atoms then move, by 1.9 amu^½ Å in mass-weighted distance, and give 0.18 eV to phonons, so the emission peaks at 0.93 eV. Of that relaxation, 0.03 eV is the correction for the cell's size, mostly for the ions' polarisation beyond it. The motion and its forces are only those within the cell. By the forces that set off that motion, the phonons' mean energy is 27 meV, and so the Huang–Rhys factor is 6.8. That makes the band 0.16 eV wide at half its height in the cold, and 0.24 eV at 300 K. The two states' parabolas cross 1.2 eV up, which is the classical barrier to capture without light. Any error in HSE06's gap passes into these energies.", "This method gives each carrier all of its band edge's move from r²SCAN to HSE06, or none of it, though a carrier may really take a part. Carriers in a wide orbital are given all of it, which raises the calculated state by 0.2 eV at a charge of −1, and may be too much. That leaves the list of stable charges and the level (0/−2) unsettled.", "These numbers aren't settled, and are only for information. The charges that came out stable are +2, +1, 0 and −2. With the Fermi level at the valence-band top, the formation energy came out at 1.66 eV at a charge of +2 and 2.23 eV at +1. Counted from the valence-band top, the runs put the level (+2/+1) at 0.57 eV, the level (+1/0) at 0.70 eV and the level (0/−2) at 1.44 eV."]}, "run_times": {"this_property": ["Our DFT code, r²SCAN single point (12 atoms, 48 k-points): 5 s on 4 vCPUs (AMD EPYC).", "Our DFT code, HSE06 single point with band energies (12 atoms, 80 k-points, bands at 7 k-points): 2.7 min on 16 vCPUs (Intel Xeon).", "Our DFT code, r²SCAN single point with band energies (12 atoms, 96 k-points, bands at 4 k-points): 16 s on 4 vCPUs (Intel Xeon).", "Our DFT code, r²SCAN DFPT Γ-point phonons, permittivity and Born charges with their ground state (12 atoms, 128 k-points, further k-points of its own for the field's response): 1.7 min on 16 vCPUs (AMD EPYC).", "pydefect, finite-size charge corrections, 18 runs: 1 to 2 s each on 4 vCPUs (AMD EPYC), summing to 33 s.", "Its runs, timed or not, include those on the perfect crystal, and any on an element, but not those behind its hull of competing phases."]}}